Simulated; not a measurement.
{"formula": "Na2SrVCl6", "space_group": "R3", "property": "relaxed structure and formation energy", "method": {"name": "r²SCAN+U+rVV10 (U = 1 eV on V)", "program": "dft", "known_error": "On oxides and halides with a U in our tests, it missed measured formation enthalpies by 0.03 eV per atom and volumes by 2% on average. Its competing phases and elements may have used any of our builds. Put on one zero, their energies agreed within 0.13 meV per atom in nine of ten, but about one magnetic run in fifty ended in another state."}, "notes": ["A learned potential took the relaxation's first steps, and DFT finished it. No distortion of lower symmetry was looked for, except any that an order of spins or orbitals brings, so the crystal may be unstable against one.", "The hull is built from a list of measured and predicted phases of these elements, in the same method. Most of those were relaxed by a learned potential and then loosely by DFT, which in a few left the potential's cell as it was.", "The energies of the metals with a U, and of O₂, F₂ and Cl₂, each have a shift that is fitted to measured formation enthalpies.", "A label such as Na1 counts that element's sites, in the structure's order.", "The formation energy is relative to bcc Na, fcc Sr (ferromagnetic in r²SCAN+rVV10, unlike the real metal; the moments lower that metal by about 8 meV per Sr atom), V's fitted energy and Cl₂'s fitted energy.", "Our list of phases has no other structure of this formula, so none was compared.", "In our tests on five chlorides and bromides, the gap in r²SCAN with a U was up to 1.5 eV too narrow.", "r²SCAN+U+rVV10 can choose the wrong magnetic order, or give one to a crystal that really has none."], "caution": "Some of these results are doubtful; see the notes after them.", "values": {"formation_energy_eV_per_atom": -2.123, "energy_above_hull_meV_per_atom": 57, "band_gap_eV": 3.34, "gap_is_direct": true, "least_direct_gap_eV": 3.34, "density_g_per_cm3": 2.64, "volume_Å3_per_atom": 24.99, "magnetic_order": "ferromagnetic", "kind_of_order_is_decided_in_this_method": false, "net_moment_μB_per_formula_unit": 3.0, "dimensions_of_bonding": 3, "is_polar": true, "nearest_neighbours_Å": {"V–Cl": 2.52, "Na–Cl": 2.69, "Sr–Cl": 2.83}, "neighbours": {"Na1": "6 Cl (3 at 2.69 and 3 at 2.86 Å) [NaCl₆ octahedron, angles 78 to 103°]", "Na2": "6 Cl (3 at 2.74 and 3 at 2.87 Å) [NaCl₆ octahedron, angles 73 to 104°]", "Sr": "6 Cl (3 at 2.83 and 3 at 2.92 Å) [SrCl₆ octahedron, angles 83 to 99°]", "V": "6 Cl (3 at 2.52 and 3 at 2.53 Å) [VCl₆ octahedron, angles 86 to 94°]", "Cl1": "1 V at 2.53 Å, 2 Na at 2.74 and 2.86 Å and 1 Sr at 2.92 Å", "Cl2": "1 V at 2.52 Å, 2 Na at 2.69 and 2.87 Å and 1 Sr at 2.83 Å"}, "shortest_distances_of_other_pairs_Å": {"Na–Sr": 3.64, "Na–V": 3.64}, "lowest_mixture_of_other_formulas": [{"formula": "Sr2VCl6", "space_group": "P2_1/c", "share_of_atoms": 0.45, "formation_energy_eV_per_atom": -2.445, "structure_is_from": "Alexandria"}, {"formula": "NaCl", "space_group": "Fm-3m", "share_of_atoms": 0.4, "formation_energy_eV_per_atom": -2.091, "structure_is_from": "the Materials Project"}, {"formula": "VCl2", "space_group": "P-3m1", "share_of_atoms": 0.15, "formation_energy_eV_per_atom": -1.623, "structure_is_from": "the Materials Project"}], "energy_above_that_mixture_meV_per_atom": 57}, "structure": {"cell": {"a": 6.855, "c": 18.426}, "sites": [["Na", "3a", 0, 0, 0], ["Na", "3a", 0, 0, 0.4916], ["Sr", "3a", 0, 0, 0.1973], ["V", "3a", 0, 0, 0.6893], ["Cl", "9b", 0.0101, 0.3687, 0.4293], ["Cl", "9b", 0.0432, 0.662, 0.2712]], "relaxed_in": "r²SCAN+U+rVV10 (U = 1 eV on V)", "before_relaxation": {"source": "a calculated one from the Alexandria database", "space_group": "R3", "cell": {"a": 6.96, "c": 18.614}, "sites": [["Na", "3a", 0, 0, 0], ["Na", "3a", 0, 0, 0.4922], ["Sr", "3a", 0, 0, 0.1997], ["V", "3a", 0, 0, 0.6924], ["Cl", "9b", 0.0136, 0.3778, 0.4325], ["Cl", "9b", 0.0522, 0.6722, 0.2761]]}}, "notes_on_the_results": {"notes": ["The lowest orders that were compared lie within 1 meV per magnetic atom of each other, so in this method the crystal would order only below about 10 K, if at all, unless other pairs of spins couple more strongly.", "Through its 6 Cl, Na1 shares a face with 1 Sr, edges with 3 V, and corners with 6 Na (Na–Cl–Na 123 to 133°) and 3 Sr. Through its 6 Cl, Na2 shares a face with 1 V, edges with 3 Sr, and corners with 6 Na (Na–Cl–Na 123 to 133°) and 3 V. Through its 6 Cl, Sr shares a face with 1 Na, edges with 3 Na, and corners with 3 Na and 6 V. Through its 6 Cl, V shares a face with 1 Na, edges with 3 Na, and corners with 3 Na and 6 Sr.", "The magnetic order is undecided, since the lowest states are too close to rank with confidence.", "The gap depends on the order: in r²SCAN+U+rVV10 and on the same k-points, another state, with opposed spins and no net moment, has a gap that is 0.06 eV wider.", "Occupations of the d shells' natural orbitals, out of 1 for each spin, with U = 1 eV on V: V, majority 0.99 × 3, 0.15 × 2 and minority 0.12 × 2, 0.03 × 3.", "The band gap is direct, at the zone-boundary point k = (0, 0.5, 1). Both edges of the gap belong to the majority spin. Here k is in the reciprocal axes of the conventional cell."]}, "run_times": {"relaxation_and_ground_state": ["The learned potential PET-OMat, first guess at the structure, which DFT may not use (10 atoms): 8 s on 4 vCPUs (AMD EPYC).", "r²SCAN+U+rVV10 single point, 3 runs (10 atoms, spin-polarised): from 8 s (50 k-points, light settings) to 10 s (50 k-points) on 4 vCPUs (AMD EPYC), summing to 27 s.", "r²SCAN+U+rVV10 single point, 6 runs (spin-polarised): from 9 s (10 atoms, 196 k-points) to 81 s (20 atoms, 100 k-points) on 16 vCPUs, summing to 2.3 min.", "r²SCAN+U+rVV10 relaxation (10 atoms, 50 k-points, spin-polarised, 5 steps): 11 s on 16 vCPUs (Intel Xeon).", "r²SCAN+U+rVV10 single point (10 atoms, 50 k-points, light settings): 17 s on 4 vCPUs (AMD EPYC).", "r²SCAN+U+rVV10 single point with band energies, 2 runs (10 atoms, 200 k-points, spin-polarised): 18 s (bands at 29 k-points) and 22 s (bands at 40 k-points) on 16 vCPUs (Intel Xeon).", "Together these used 54 vCPU-minutes."]}}